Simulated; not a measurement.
{"formula": "Ag2CdSiSeS3", "space_group": "Cm", "property": "lattice thermal conductivity", "of": {"temperature_K": 300}, "method": {"name": "the phonons' Boltzmann equation with three-phonon, four-phonon and isotope scattering, and wave-like tunnelling between branches, on forces from r²SCAN", "program": "The DFT code, phono3py 4.13 and FourPhonon 1.3, with our own scripts for the force constants", "known_error": "In our test of r²SCAN near 300 K on 7 crystals with such strongly damped phonons, it was typically a factor of 1.4 from the measured value, and mostly too low."}, "notes": ["Se and S are ordered here on sites with like surroundings, over which a real sample may mix them at random. The conductivity is the ordered model's. Scattering by disorder is left out, so the disordered alloy's may be several times lower, above all where it mixes unlike masses.", "The conductivity is a mean over directions, for the perfect lattice as it is at 0 K, whether or not that survives to this temperature.", "The force constants were fitted to the forces in 178 randomly displaced supercells, with Born charges found by perturbation theory with r²SCAN.", "The strongest bonds set the cubic forces' share, which says little of a loosely held atom.", "The carriers' medians are weighted by the heat that each mode carries, and that of the free path needn't be the product of the other two. These medians follow whichever modes still carry the heat, so more scattering can raise them.", "Branches are counted from the lowest at each wavevector.", "The phonons' mesh has 1,458 wavevectors, and a listed mode's share of the heat is that of all its equivalent wavevectors together. The modes nearest Γ also stand for the longer waves that the mesh misses, so their shares, and those of the lowest frequencies, depend on the mesh. The four-phonon rates are sampled at random, so the lifetime and share of a mode that is scattered mostly that way can be far off.", "Tunnelling between branches is in the conductivity, and is left out of the shares of the heat and of the medians.", "The grains' walls are taken to scatter every phonon. The values by axis within one grain have the bulk crystal's tunnelling.", "Wavevectors q are in the reciprocal axes of the conventional cell.", "The remaining notes are on the crystal's structure and ground state.", "r²SCAN puts Cu's and Ag's filled d levels too high, so such a compound's gap is typically 0.6 to 1.1 eV too narrow, and can close."], "caution": "Some of these results are doubtful; see the notes after them.", "values": {"conductivity_W_per_m_K": 0.53, "conductivity_by_axis_W_per_m_K": {"a": 0.59, "b": 0.56, "c": 0.51}, "principal_conductivities_W_per_m_K": [0.45, 0.56, 0.59], "isotopically_pure_conductivity_W_per_m_K": 0.54, "conductivity_in_100_nm_grains_W_per_m_K": 0.45, "conductivity_by_axis_within_one_100_nm_grain_W_per_m_K": {"a": 0.5, "b": 0.46, "c": 0.43}, "frequency_below_which_heat_is_carried_in_100_nm_grains_cm-1": {"50%": 29, "90%": 157}, "percent_of_heat_by_the_lowest_three_branches_in_100_nm_grains": 60, "lattice_thermal_diffusivity_mm2_per_s": 0.33, "isochoric_heat_capacity_MJ_per_m3_K": 1.63, "heat_carriers": {"median_free_path_nm": 14, "median_speed_km_per_s": 1.5, "median_lifetime_ps": 8.3, "percent_of_heat_capacity_that_carries_half_the_heat": 0.4}, "frequency_below_which_heat_is_carried_cm-1": {"50%": 24, "90%": 93}, "percent_of_heat_by_frequency_cm-1": {"0 to 25": 52, "25 to 50": 23, "50 to 75": 9, "75 to 100": 7, "100 to 125": 0, "125 to 150": 1, "150 to 175": 2, "175 to 200": 1, "200 to 225": 0, "225 to 250": 1, "over 250": 4}, "percent_of_heat_by_branch": {"1": 24, "2": 27, "3": 17, "4": 3, "5": 4, "6": 3, "7 to 24": 22}, "modes_that_carry_the_most_heat": [{"branch": 1, "at": "q = (0, 1/9, 0)", "equivalent_wavevectors": 2, "frequency_cm-1": 7, "speed_km_per_s": 1.5, "lifetime_ps": 170, "percent_of_heat": 5.0}, {"branch": 3, "at": "q = (1/9, 0, 0)", "equivalent_wavevectors": 2, "frequency_cm-1": 24, "speed_km_per_s": 3.9, "lifetime_ps": 14, "percent_of_heat": 3.2}, {"branch": 3, "at": "q = (0, 0, 1/9)", "equivalent_wavevectors": 2, "frequency_cm-1": 24, "speed_km_per_s": 3.5, "lifetime_ps": 15, "percent_of_heat": 2.7}, {"branch": 1, "at": "q = (1/9, 1/9, −1/9)", "equivalent_wavevectors": 4, "frequency_cm-1": 12, "speed_km_per_s": 1.7, "lifetime_ps": 38, "percent_of_heat": 2.6}, {"branch": 3, "at": "q = (1/9, 0, −1/9)", "equivalent_wavevectors": 2, "frequency_cm-1": 24, "speed_km_per_s": 3.7, "lifetime_ps": 11, "percent_of_heat": 2.3}, {"branch": 1, "at": "q = (1/9, 1/9, 0)", "equivalent_wavevectors": 4, "frequency_cm-1": 12, "speed_km_per_s": 1.6, "lifetime_ps": 34, "percent_of_heat": 2.2}, {"branch": 2, "at": "q = (0, 1/9, 1/9)", "equivalent_wavevectors": 4, "frequency_cm-1": 13, "speed_km_per_s": 1.8, "lifetime_ps": 27, "percent_of_heat": 2.0}, {"branch": 1, "at": "q = (1/9, 0, 0)", "equivalent_wavevectors": 2, "frequency_cm-1": 8, "speed_km_per_s": 1.5, "lifetime_ps": 58, "percent_of_heat": 1.9}], "heat_capacity_weighted_anharmonic_linewidth_percent_of_frequency": 6.6, "cubic_forces_at_classical_thermal_displacements_percent_of_harmonic": 22, "four_phonon_percent_of_heat_carrying_phonons_scattering": 29, "tunnelling_percent_of_conductivity": 24}, "structure": {"cell": {"a": 8.005, "b": 7.876, "c": 7.055, "beta": 124.02}, "sites": [["Ag", "4b", 0, 0.2284, 0], ["Cd", "2a", 0.4811, 0, 0.4862], ["Si", "2a", 0.9773, 0, 0.4823], ["Se", "2a", 0.321, 0, 0.7285], ["S", "2a", 0.8676, 0, 0.6972], ["S", "4b", 0.3756, 0.2827, 0.2621]], "relaxed_in": "r²SCAN", "starting_structure": "a calculated one from the Open Quantum Materials Database"}, "ground_state": {"method": "r²SCAN", "program": "dft", "energy_above_hull_meV_per_atom": 25, "magnetic_order": "none"}, "notes_on_the_results": {"notes": ["The direction of the lowest principal value lies 7° from the normal to a and b.", "The conductivity would be 36% higher without four-phonon scattering, and unchanged in the relaxation-time approximation.", "Our own correction for the longest sound waves, which phono3py's mesh samples poorly, gives 12% of the conductivity.", "Tunnelling isn't calculated again for the mean values without four-phonon scattering, with one isotope of each element and in grains, but is held at 0.13 W/(m K).", "By the fitted force constants, the lowest optical mode at Γ is 35 cm⁻¹, with 51% of its kinetic energy on Ag, 31% on Cd and 11% on Se; and the lowest mode of the waves that double the cell, at q = (1/2, 1/2, 1/2), is 21 cm⁻¹, with 70% of its kinetic energy on Ag, 11% on Se and 11% on Cd. Under 40 cm⁻¹ the fit can be off by tens of cm⁻¹, and can hide a weak instability.", "At 300 K its phonons are strongly damped. Heat then also shifts their frequencies, which is left out, and can change the value by a third or more.", "A separate calculation of its harmonic spectrum, by frozen waves, found no imaginary mode at its own wavevectors."]}, "run_times": {"this_property": ["Drawing of randomly displaced supercells: 1 s on 4 vCPUs (Intel Xeon).", "r²SCAN single point, 108 runs: from 8 s (40 atoms, 9 k-points) to 22 s (40 atoms, 16 k-points) on 16 vCPUs (AMD EPYC), summing to 24 min.", "r²SCAN single point, 74 runs: from 18 s (24 atoms, 9 k-points) to 34 s (32 atoms, 9 k-points) on 4 vCPUs (AMD EPYC), summing to 32 min.", "r²SCAN DFPT permittivity and Born charges with their ground state (8 atoms, 128 k-points, further k-points of its own for the field's response): 66 s on 16 vCPUs (AMD EPYC).", "phono3py and FourPhonon, phonon Boltzmann transport with three-phonon scattering and randomly sampled four-phonon processes, after a fit of force constants to given forces (8 atoms, 1,458 three-phonon q-points): 4.6 min on 16 vCPUs (Intel Xeon).", "Together these used 10 vCPU-hours."]}}